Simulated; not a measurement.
{"material": "amorphous SiO₂/largely crystalline HfO₂ with an oxide layer of Al, at 3.6×10¹⁴ cations/cm²", "family": "thinner and thicker dipole layers between amorphous silica and largely crystalline hafnia", "design": {"dopant": "Al", "codopant": null, "share": 50, "cations": 4}, "added_cations_1e14_per_cm2": {"Al": 3.63}, "method": "Learned potentials made this structure. NEP89 quenched the two films, and PET-MAD relaxed them, and then, with every mass set to 25 u, melted the middle of the stack at 5000 K, held it at 3200 K for 4.5 ps, cooled it to 1400 K in 9 ps and then to 100 K, and relaxed it. r²SCAN at 500 eV (PAW, Γ point, dipole correction) then relaxed it for up to 12 steps, towards 0.12 eV/Å. Atoms tagged 0 stayed where the potentials put them, and those tagged 2 moved as one body. The undoped stacks' and crystalline oxides' values were calculated beforehand in the DFT code, with the same PAW files. A threshold shift is the vacuum step of a blank, which is the same stack with a layer of HfO₂, less this stack's. The blank's layer has as many cations as this one. What HSE06 adds to the blank is taken from a blank with eight. No cell was tested for whether bonds still join the silica to the hafnia.", "check_against_measurements": "At this dose the method failed its check. With La, Al and Y, mean shifts from the blank were 0.165 V off, where predicting no shift gives 0.166, though the three came out in the measured order. From the stack with no layer, which wasn't the check's zero, they were 0.05 V off. The measured values were interpolated or scaled from other doses, and the other elements and quantities are unchecked at this one. Measured with Al alone, in other stacks: +40 mV for each 10¹⁴/cm² (Suarez-Segovia et al., IEEE Electron Device Letters), and +0.12 V for 0.56 nm of its oxide (Zheng et al., IEEE Transactions on Electron Devices, 2022).", "limits": "There is no silicon channel, gate metal or fixed charge, and the layer was put at the interface by hand. The potentials have no explicit long-range electrostatics. PET-MAD's energies favour large dipoles more than r²SCAN's do, so it probably exaggerates differences between layers. The slab's free faces can set its gap. The melt's height is fixed by an assumed volume for each oxide, which the added thickness mostly repeats.", "note": "This is one small glass. Its step scatters from glass to glass by 0.6 to 1.2 V, depending on the layer, so only the mean of many is a prediction. A state's shares are as the DFT code divides it among the atoms, and another division would give other shares.", "zero_of_the_shifts": "The blank only adds HfO₂ to HfO₂, which should shift nothing, yet its vacuum step lies 0.21 ± 0.05 V from that of the stack with no layer, for an unknown cause. So the zero of these shifts is unsure by about that much, and those from the blank were mostly more negative than the measured ones.", "threshold_shift_of_all_cells_V": {"mean": 0.254, "standard_error": 0.081, "cells": 128, "mean_from_the_stack_with_no_layer": 0.468}, "r2SCAN": {"vacuum_step_hafnia_less_silica_eV": -2.495, "slab_gap_eV": 3.765, "highest_filled_state_shares": {"O": 0.94, "Si": 0.03, "Hf": 0.02, "Al": 0.01}, "lowest_empty_state_shares": {"O": 0.39, "Si": 0.0, "Hf": 0.61, "Al": 0.0}, "threshold_shift_V": 1.084, "largest_force_left_eV_per_angstrom": 0.062, "dopants": {"Al": {"effective_coordination_number": 3.97, "oxygen_bond_angstrom": 1.771, "share_of_its_oxygens_on_Si": 0.53, "share_of_its_oxygens_on_Hf": 0.47}}, "Si_O_Si_bridges": 43, "oxygens_on_one_Si": 10, "O_O_bonds": 0}, "structure_from_the_learned_potentials": {"cell_angstrom": [10.5, 10.5, 28.0], "elements": "O Si O Si O O Si Si O Si O Si O O O O Si O O O O Si Si O O O Si O O O O O Si O O O O Si O O O O Si O O Si Si Si O O O Si O O Si O O O O O O Si Si O O O O O Si Si Si Si O Hf O O Hf O O O Hf Hf O O O Hf O Hf O Hf O O Hf O O O O Hf O O O O O Hf Hf O O Hf Hf O O Hf Hf O Hf O O Hf O O O O O O O O Hf O Hf O Hf O O O O O O Hf O O O Hf Hf Hf Al Al Al O O O O O O Al", "tags": "0011100001111100010101111001100101010111011010111111001101100000000000111122222221121211112122221211111121212222222221211112222111221212111121111111111111", "positions_angstrom": [[10.264, 2.8, 5.643], [2.263, 7.018, 7.187], [0.734, 9.212, 13.917], [7.604, 0.342, 12.3], [3.718, 7.102, 11.284], [3.798, 2.827, 8.432], [10.419, 5.594, 7.683], [8.931, 3.667, 6.152], [3.517, 6.931, 6.184], [2.047, 8.257, 14.25], [4.828, 1.397, 10.327], [3.871, 2.643, 10.021], [8.008, 4.039, 10.642], [4.676, 9.418, 10.975], [2.628, 7.058, 8.768], [5.298, 7.05, 8.008], [6.586, 6.3, 8.6], [8.9, 9.967, 12.786], [7.691, 7.498, 8.665], [8.902, 6.558, 10.752], [1.378, 5.684, 7.004], [10.469, 10.385, 13.008], [4.425, 8.294, 12.154], [9.443, 2.167, 10.066], [0.615, 10.467, 11.489], [4.754, 1.205, 6.491], [3.985, 2.627, 6.828], [7.043, 10.463, 10.819], [10.053, 3.589, 12.334], [5.816, 10.239, 8.461], [1.142, 0.468, 6.273], [3.287, 8.714, 13.307], [9.658, 3.0, 8.713], [4.903, 2.69, 13.517], [2.437, 2.69, 6.279], [2.715, 4.275, 12.952], [10.167, 6.987, 8.459], [7.669, 5.548, 11.1], [4.245, 4.069, 10.786], [6.456, 0.288, 13.418], [7.506, 3.908, 5.365], [1.374, 8.162, 10.706], [5.584, 10.46, 10.112], [3.308, 9.922, 7.583], [9.771, 0.498, 16.764], [5.055, 7.336, 6.421], [0.553, 9.473, 10.177], [9.062, 7.547, 9.497], [6.398, 5.89, 10.137], [8.073, 1.902, 12.272], [9.507, 9.018, 9.96], [2.664, 4.216, 11.302], [1.452, 8.335, 6.679], [1.031, 9.946, 8.68], [2.405, 6.97, 10.356], [2.333, 2.718, 10.684], [5.306, 8.948, 6.197], [1.849, 5.472, 10.723], [7.445, 5.56, 12.641], [5.923, 6.235, 5.555], [10.247, 4.506, 8.865], [1.723, 9.815, 7.258], [6.281, 4.722, 6.126], [6.855, 5.044, 7.616], [4.933, 3.802, 6.198], [8.547, 2.899, 7.534], [9.44, 5.187, 6.461], [0.447, 2.175, 8.128], [0.943, 2.064, 6.558], [4.836, 10.209, 7.156], [4.193, 4.081, 13.736], [8.922, 2.946, 11.385], [3.426, 4.063, 15.227], [7.665, 9.547, 17.296], [0.621, 6.414, 22.571], [0.616, 8.856, 22.633], [9.37, 2.468, 22.21], [2.367, 6.463, 20.613], [4.116, 6.413, 22.57], [2.368, 1.216, 20.629], [2.367, 7.709, 22.202], [4.361, 4.211, 17.04], [3.781, 2.69, 18.048], [9.367, 9.188, 20.82], [4.561, 0.341, 15.725], [5.87, 2.468, 22.21], [3.942, 10.414, 18.875], [3.93, 9.531, 17.034], [5.861, 8.713, 17.123], [0.299, 4.165, 17.235], [5.864, 6.467, 20.612], [8.968, 2.914, 17.388], [0.62, 5.05, 21.094], [2.368, 3.934, 20.813], [7.618, 8.856, 22.635], [0.618, 3.612, 22.629], [7.926, 0.214, 18.867], [9.368, 7.712, 22.203], [8.586, 3.094, 14.9], [2.109, 5.278, 16.858], [3.839, 7.753, 18.216], [5.724, 5.718, 17.02], [7.344, 0.692, 16.033], [9.268, 6.837, 18.475], [4.118, 10.302, 21.111], [0.516, 5.318, 18.958], [9.37, 6.464, 20.616], [0.637, 9.408, 17.061], [7.619, 10.304, 21.113], [5.869, 3.938, 20.816], [7.619, 1.17, 22.588], [2.368, 2.465, 22.211], [0.618, 10.302, 21.111], [9.372, 3.934, 20.811], [7.621, 5.05, 21.092], [0.621, 1.168, 22.587], [4.116, 8.854, 22.631], [9.603, 1.408, 18.641], [4.119, 1.168, 22.586], [9.433, 5.571, 16.874], [4.055, 5.287, 18.927], [1.759, 6.668, 14.251], [0.638, 3.919, 15.144], [5.869, 9.192, 20.823], [7.622, 3.613, 22.625], [5.868, 1.22, 20.629], [5.867, 7.71, 22.202], [7.609, 8.006, 18.792], [5.802, 1.471, 14.829], [2.29, 8.573, 15.897], [4.118, 5.05, 21.094], [2.367, 9.188, 20.82], [7.625, 5.48, 18.724], [9.369, 1.214, 20.63], [2.167, 0.271, 16.979], [7.616, 6.415, 22.566], [10.497, 1.26, 13.904], [2.513, 1.372, 18.582], [0.819, 2.599, 18.424], [0.562, 10.477, 18.96], [4.117, 3.611, 22.627], [7.514, 4.788, 16.378], [2.343, 6.487, 18.533], [5.837, 6.984, 18.525], [10.105, 3.0, 13.945], [1.964, 5.087, 14.902], [6.393, 6.421, 13.666], [4.96, 5.443, 13.789], [7.347, 6.197, 15.144], [9.292, 8.413, 16.947], [0.822, 7.835, 18.323], [6.002, 3.303, 16.172], [5.761, 7.876, 12.922], [8.73, 1.736, 15.968]]}, "structure_after_r2SCAN": {"cell_angstrom": [10.5, 10.5, 28.0], "elements": "O Si O Si O O Si Si O Si O Si O O O O Si O O O O Si Si O O O Si O O O O O Si O O O O Si O O O O Si O O Si Si Si O O O Si O O Si O O O O O O Si Si O O O O O Si Si Si Si O Hf O O Hf O O O Hf Hf O O O Hf O Hf O Hf O O Hf O O O O Hf O O O O O Hf Hf O O Hf Hf O O Hf Hf O Hf O O Hf O O O O O O O O Hf O Hf O Hf O O O O O O Hf O O O Hf Hf Hf Al Al Al O O O O O O Al", "tags": "0011100001111100010101111001100101010111011010111111001101100000000000111122222221121211112122221211111121212222222221211112222111221212111121111111111111", "positions_angstrom": [[10.264, 2.8, 5.643], [2.263, 7.018, 7.187], [0.631, 9.27, 13.95], [7.526, 0.341, 12.256], [3.648, 7.068, 11.278], [3.798, 2.827, 8.432], [10.419, 5.594, 7.683], [8.931, 3.667, 6.152], [3.517, 6.931, 6.184], [1.945, 8.261, 14.152], [4.778, 1.386, 10.345], [3.827, 2.63, 10.013], [7.928, 4.028, 10.573], [4.602, 9.399, 10.914], [2.628, 7.058, 8.768], [5.298, 7.05, 8.008], [6.586, 6.3, 8.6], [8.819, 9.982, 12.774], [7.691, 7.498, 8.665], [8.878, 6.533, 10.744], [1.378, 5.684, 7.004], [10.385, 10.416, 12.972], [4.34, 8.294, 12.099], [9.391, 2.137, 10.036], [0.566, 10.465, 11.48], [4.754, 1.205, 6.491], [3.985, 2.627, 6.828], [6.992, 10.425, 10.787], [9.971, 3.612, 12.231], [5.816, 10.239, 8.461], [1.142, 0.468, 6.273], [3.179, 8.744, 13.224], [9.658, 3.0, 8.713], [4.748, 2.687, 13.362], [2.437, 2.69, 6.279], [2.564, 4.302, 12.871], [10.167, 6.987, 8.459], [7.63, 5.535, 11.071], [4.15, 4.072, 10.779], [6.346, 0.289, 13.339], [7.506, 3.908, 5.365], [1.335, 8.163, 10.705], [5.531, 10.453, 10.088], [3.308, 9.922, 7.583], [9.599, 0.543, 16.572], [5.055, 7.336, 6.421], [0.525, 9.474, 10.161], [9.057, 7.534, 9.495], [6.355, 5.915, 10.136], [7.991, 1.901, 12.215], [9.484, 9.01, 9.958], [2.547, 4.202, 11.218], [1.452, 8.335, 6.679], [1.031, 9.946, 8.68], [2.346, 6.962, 10.336], [2.262, 2.691, 10.627], [5.306, 8.948, 6.197], [1.753, 5.469, 10.649], [7.367, 5.534, 12.605], [5.923, 6.235, 5.555], [10.247, 4.506, 8.865], [1.723, 9.815, 7.258], [6.281, 4.722, 6.126], [6.855, 5.044, 7.616], [4.933, 3.802, 6.198], [8.547, 2.899, 7.534], [9.44, 5.187, 6.461], [0.447, 2.175, 8.128], [0.943, 2.064, 6.558], [4.836, 10.209, 7.156], [4.072, 4.087, 13.608], [8.835, 2.936, 11.316], [3.29, 4.065, 15.089], [7.482, 9.574, 17.11], [0.437, 6.481, 22.374], [0.432, 8.923, 22.436], [9.186, 2.535, 22.013], [2.182, 6.53, 20.415], [3.932, 6.48, 22.372], [2.184, 1.283, 20.431], [2.183, 7.776, 22.004], [4.188, 4.228, 16.895], [3.576, 2.716, 17.885], [9.183, 9.255, 20.622], [4.375, 0.366, 15.565], [5.686, 2.535, 22.013], [3.756, 10.47, 18.696], [3.77, 9.557, 16.879], [5.686, 8.729, 16.934], [0.156, 4.221, 17.062], [5.68, 6.534, 20.415], [8.772, 2.963, 17.229], [0.436, 5.118, 20.897], [2.184, 4.001, 20.616], [7.434, 8.923, 22.438], [0.434, 3.68, 22.432], [7.749, 0.232, 18.688], [9.183, 7.779, 22.006], [8.441, 3.137, 14.748], [1.961, 5.324, 16.675], [3.695, 7.814, 18.118], [5.558, 5.718, 16.891], [7.164, 0.751, 15.91], [9.112, 6.89, 18.28], [3.934, 10.369, 20.914], [0.364, 5.376, 18.774], [9.186, 6.531, 20.419], [0.46, 9.439, 16.825], [7.435, 10.371, 20.916], [5.685, 4.005, 20.618], [7.435, 1.238, 22.39], [2.184, 2.533, 22.014], [0.434, 10.37, 20.914], [9.188, 4.001, 20.614], [7.437, 5.117, 20.895], [0.437, 1.236, 22.39], [3.932, 8.921, 22.434], [9.416, 1.446, 18.446], [3.935, 1.235, 22.389], [9.272, 5.597, 16.716], [3.857, 5.328, 18.752], [1.624, 6.687, 14.087], [0.507, 3.95, 15.002], [5.685, 9.259, 20.626], [7.437, 3.68, 22.428], [5.684, 1.287, 20.431], [5.683, 7.777, 22.004], [7.438, 8.031, 18.595], [5.63, 1.49, 14.701], [2.203, 8.514, 15.8], [3.934, 5.117, 20.897], [2.183, 9.256, 20.623], [7.477, 5.5, 18.574], [9.185, 1.282, 20.433], [1.987, 0.283, 16.776], [7.432, 6.482, 22.368], [10.396, 1.303, 13.831], [2.302, 1.392, 18.38], [0.632, 2.639, 18.23], [0.383, 10.524, 18.76], [3.933, 3.678, 22.43], [7.352, 4.782, 16.274], [2.178, 6.55, 18.332], [5.658, 7.033, 18.342], [9.981, 3.032, 13.834], [1.837, 5.084, 14.689], [6.284, 6.412, 13.582], [4.846, 5.441, 13.681], [7.206, 6.218, 15.073], [9.113, 8.456, 16.753], [0.644, 7.889, 18.119], [5.83, 3.305, 16.035], [5.668, 7.891, 12.887], [8.553, 1.782, 15.807]]}, "run_times": ["melt and quench of 2 cells with the learned potential PET-MAD, 64 runs (154 atoms): 1,910 to 7,190 s each on 4 vCPUs (AMD EPYC, Intel Xeon).", "r²SCAN relaxation, 128 runs (154 atoms): 103 to 840 s each on 16 vCPUs (AMD EPYC, Intel Xeon).", "HSE06 single point, 4 runs (154 atoms): 361 to 595 s each on 16 vCPUs (AMD EPYC)."]}